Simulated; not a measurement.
{"formula": "BeCrCm3S7", "space_group": "P6_3", "property": "relaxed structure and formation energy", "method": {"name": "r²SCAN", "program": "dft", "known_error": "On compounds of Pa to Cm in our tests, with or without rVV10, it missed over 50 measured formation enthalpies by 0.07 to 0.08 eV per atom and 147 volumes by 2.2% on average."}, "notes": ["DFT took every step of the relaxation. No distortion of lower symmetry was looked for, except any that an order of spins or orbitals brings, so the crystal may be unstable against one.", "The values with spin–orbit coupling rest on a further run, with no atom moved and the spins started along c. All the others leave it out. With Pa to Cm we haven't tested the coupling's effect on the formation energy against measurement, and it can differ much between functionals and between programs.", "The hull is built from a list of measured and predicted phases of these elements, in the same method. Most of those were relaxed by a learned potential and then loosely by DFT, which in a few left the potential's cell as it was.", "In our tests the cohesive energies of 22 transition metals missed by 0.4 eV per atom on average, and a compound carries its elements' errors in proportion.", "In our tests the cohesive energies of Th to Cm missed by up to 1 eV per atom.", "The density takes Cm's mass number as 247.", "A label such as S1 counts that element's sites, in the structure's order.", "Our list of phases has no other structure of this formula, so none was compared.", "Nearly all the compounds of Cm from which the hull is built are copies of like elements' compounds, so a missing competing phase is likelier than usual.", "Curium has no stable isotope, so this crystal is radioactive.", "Its gap is called direct or indirect in the zone of the magnetic cell, which is twice as large as the crystal's primitive cell and folds its bands.", "With spin–orbit coupling a gap in r²SCAN is usually too narrow, so it needn't be nearer the real one than the gap without.", "r²SCAN can choose the wrong magnetic order, or give one to a crystal that really has none."], "caution": "Some of these results are doubtful; see the notes after them.", "structure": {"cell": {"a": 9.758, "c": 6.044}, "sites": [["Be", "2b", "1/3", "2/3", 0], ["Cr", "2a", 0, 0, 0.0914], ["Cm", "6c", 0.1514, 0.7586, 0.4134], ["S", "2b", "1/3", "2/3", 0.6517], ["S", "6c", 0.0903, 0.8673, 0.8356], ["S", "6c", 0.1036, 0.5226, 0.131]], "relaxed_in": "r²SCAN", "before_relaxation": {"source": "a guess, made by putting other elements into another crystal's structure, with its cell estimated from like compounds, by learned potentials and a fit to DFT's volumes", "space_group": "P6_3", "cell": {"a": 9.755, "c": 6.015}, "sites": [["Be", "2b", "1/3", "2/3", 0], ["Cr", "2a", 0, 0, 0.0891], ["Cm", "6c", 0.1486, 0.7545, 0.4132], ["S", "2b", "1/3", "2/3", 0.6494], ["S", "6c", 0.0899, 0.8663, 0.8333], ["S", "6c", 0.1045, 0.52, 0.1337]]}}, "values": {"formation_energy_eV_per_atom": -1.811, "energy_above_hull_meV_per_atom": 32, "cohesive_energy_eV_per_atom": 5.09, "band_gap_eV": 1.47, "gap_is_direct": true, "least_direct_gap_eV": 1.47, "density_g_per_cm3": 6.84, "volume_Å3_per_atom": 20.77, "magnetic_order": "antiferromagnetic", "kind_of_order_is_decided_in_this_method": true, "net_moment_μB_per_formula_unit": 0.0, "formation_energy_with_spin_orbit_eV_per_atom": -1.794, "band_gap_with_spin_orbit_eV": 1.36, "dimensions_of_bonding": 3, "is_polar": true, "nearest_neighbours_Å": {"Be–S": 2.11, "Cr–S": 2.4, "Cm–S": 2.71}, "neighbours": {"Be": "4 S (1 at 2.11 and 3 at 2.12 Å) [BeS₄ tetrahedron]", "Cr": "6 S (3 at 2.40 and 3 at 2.45 Å) and 2 Cr at 3.02 Å [CrS₆ octahedron, angles 84 to 95°]", "Cm": "7 S at 2.71 to 2.99 Å", "S1": "1 Be at 2.11 Å and 3 Cm at 2.76 Å", "S2": "2 Cr at 2.40 and 2.45 Å (77° apart) and 3 Cm (1 at 2.90, 1 at 2.94 and 1 at 2.99 Å)", "S3": "1 Be at 2.12 Å and 3 Cm (1 at 2.71, 1 at 2.83 and 1 at 2.94 Å)"}, "shortest_distances_of_other_pairs_Å": {"Be–Cm": 3.43, "Cr–Cm": 3.52}, "lowest_mixture_of_other_formulas": [{"formula": "CrCm3S6", "space_group": "Pnnm", "share_of_atoms": 0.833, "formation_energy_eV_per_atom": -1.966, "structure_is_by_analogy": true}, {"formula": "BeS", "space_group": "F-43m", "share_of_atoms": 0.167, "formation_energy_eV_per_atom": -1.222, "structure_is_from": "the Materials Project"}], "energy_above_that_mixture_meV_per_atom": 32}, "notes_on_the_results": {"notes": ["Through its 4 S, Be shares edges with 3 Cm, and corners with 6 Cm. Through its 6 S, Cr shares faces with 2 Cr and 3 Cm, edges with 3 Cm, and corners with 3 Cm. Through its 7 S, Cm shares a face with 1 Cr, edges with 1 Be, 1 Cr and 4 Cm, and corners with 2 Be, 1 Cr and 6 Cm.", "The formation energy is relative to hcp Be, antiferromagnetic bcc Cr, antiferromagnetic distorted double hcp Cm and orthorhombic S₈.", "The relaxed crystal is itself among the listed phases, one built by analogy with a form of Gd₃BeCrS₇.", "Its band edges weren't searched for again with spin–orbit coupling, so its gap with that may be too wide.", "Without a U, the gap in r²SCAN of a compound with moments on an open d shell can be several times too narrow."]}, "run_times": {"relaxation_and_ground_state": ["r²SCAN single point, 10 runs (24 atoms, spin-polarised): from 50 s (16 k-points, light settings) to 2.9 min (36 k-points) on 4 vCPUs, summing to 15 min.", "r²SCAN single point, 24 runs (spin-polarised): from 26 s (48 atoms, 2×2×2 k-mesh, light settings) to 16 min (48 atoms, 48 k-points) on 16 vCPUs, summing to 30 min.", "r²SCAN relaxation, 4 runs (spin-polarised): from 4.0 min (24 atoms, 36 k-points, 8 steps) to 17 min (24 atoms, 36 k-points, 6 steps) on 16 vCPUs (Intel Xeon), summing to 38 min.", "r²SCAN single point with band energies, 3 runs (48 atoms, spin-polarised): from 3.6 min (6 k-points, bands at 13 k-points) to 26 min (48 k-points, bands at 11 k-points) on 16 vCPUs (Intel Xeon), summing to 44 min.", "r²SCAN+SOC single point with band energies (48 atoms, 6 k-points, bands at 13 k-points): 21 min on 16 vCPUs (Intel Xeon).", "Together these used 37 vCPU-hours."]}}